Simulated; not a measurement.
{"step": "Si2H6* → SiH3SiH2* + H*", "covered_by": "(Cp)*, 6 in the cell, or 3.6 a nm²", "abbreviations": {"Cp": "cyclopentadienyl, C5H5"}, "face": "tetragonal MoSi₂(112)", "about": "Part of a network of reactions for the thermal atomic layer deposition of MoSi2 on itself. The slab was cut from the crystal at rev-vdW-DF2's lattice (a = 3.215, c = 7.867 Å), and is 8.3 Å thick, with its lowest 57% of atoms held and Si outermost. In rev-vdW-DF2 it had the lowest surface energy of 19 endings of 9 low-index faces that aren't polar, each in its smallest cell, at chemical potentials midway between those of the film's equilibria with its two neighbouring solids. In rev-vdW-DF2's tests of this slab with Cl, CO and an adatom, a finer k-mesh than the energies' moved an energy of adsorption by up to 0.02 eV (1.8%), a wider cell (where the site was the same) by 0.03 eV (2.3%), and more held layers by 0.09 eV (7.4%), where the percentages are of those energies' mean size. Its outer atoms shift off their symmetric places, in patterns that lie within 0.02 eV a cell of one another. The film is taken to be this form of the crystal, though it may grow in another, or be amorphous.", "method": "Plane-wave PAW DFT in our DFT code. rev-vdW-DF2 made the structures and vibrations, from starts that learned potentials proposed, and r²SCAN+rVV10, optB88-vdW and RPBE are single points on those structures. optB88-vdW is close kin to rev-vdW-DF2, so their agreement shows little. RPBE has no dispersion, so it binds large fragments too weakly, to the slab and to each other. A star marks what is adsorbed. Energies are electronic, with no zero-point energy unless they say so. PET-MAD ran with D3 dispersion. The slab is Mo32Si80, with its lowest 64 atoms held, in a cell of 1.65 nm² by 30 Å, with a dipole correction. Its k-mesh is 2×2 shifted for structures and 2×2 shifted for energies, which are extrapolated from a Gaussian smearing of 0.2 eV. Each energy had a search for lower electronic states. rev-vdW-DF2's also tested for a magnet, and the other methods have spin only where it found one. In a bond or a structure the slab's atoms are marked (s) and the layer's (l), and z is from the slab's highest atom under the layer alone. Atoms count as bonded within 1.22 times the sum of their covalent radii plus 0.1 Å, and hollows of different stacking aren't told apart. Wavenumbers are with the slab held still, so by the reduced mass the stretch of a bond to one of its atoms is too low, by up to about half where that atom is much the lighter. The layer is held still too, so the stretch of a heavy atom's bond to one of its light atoms can be several times too low. The layer's copies are spectators, and whatever the equation names is added to them. Every structure has that same count, which stay whole on the slab but are arranged anew, and its energy is taken against the layer alone, as its own search arranged it, which needn't be the lowest way. What is added can squeeze the spectators into the rest of a small cell, which can cost more than on a wide face at this coverage. Only a metal atom that is added, bare or in a complex, may bond to spectators, and not if one of its ligands is their like. Any other bond to one counts as another species, and so as another step. Whether such a layer would form, or last at a process's temperature, isn't tested here. Each reactant and product is at its lowest found, in a cell of its own with the whole layer. But Si2H6* was sought by landing the free molecule, so a lower form may lie behind a barrier. A path may pass through such a form, and the values still count from the given one.", "the_layer_alone_in_rev-vdW-DF2": {"copies_by_their_bonds": {"C to 1 Si": 6}}, "search": "The learned potential PET-MAD began 18 scans and 40 guesses with the bonds half made, tried tops in 96 further arrangements of the spectators, and refined the lowest. DFT tried 3 of its lowest paths, and a lower one may exist. Moves between sites, of the spectators too, are taken to be faster than the step.", "known_errors": ["Against 15 barriers of small molecules on Ru, Rh, Ir and NiAl, derived from measurements (three are those of functionals that match molecular beams, one of them RPBE), the mean absolute error was 0.41 eV (46% of the mean size) in rev-vdW-DF2, 0.50 (55%) in r²SCAN+rVV10, 0.35 (39%) in optB88-vdW and 0.16 (18%) in RPBE. On average rev-vdW-DF2 put the 7 from the gas 0.56 eV (77%) too low, the 5 splittings on the surface 0.29 eV (31%) too low and the 3 recombinations 0.28 eV (22%) too high. In rev-vdW-DF2, 29 differences between them of over 0.2 eV (0.87 on average) were 58% off, and 86% had the right sign. So rev-vdW-DF2 missed our pass mark (0.2 eV and 25%, with differences under 50% off and 85% right in sign). RPBE met it. Trends between faces are barely tested. No measured case had a halogen, a precursor or a large ligand, or was on Mo or a silicide.", "That check is of clean faces. Among spectators only two values were checked, water's binding among O on Ru and CO's barrier to burning among O on Rh (with 0.44 of a layer, against the measured 0.5), and the mean absolute error was 0.18 eV (20% of the mean size) in rev-vdW-DF2, 0.33 (37%) in r²SCAN+rVV10, 0.18 (21%) in optB88-vdW and 0.27 (30%) in RPBE. These are too few for a pass.", "A lower arrangement may exist. A fragment that is no step's reactant has seldom had such a start.", "Of 161 random states and tops on covered faces, a search twice as long from another seed found one lower by over 0.1 eV for 29 (18%), by 1.12 eV at most, and only a higher one for 25. It found one for 1 of the 2 that had none.", "In 14 random cases with no spin in the narrower cells, VASP's r²SCAN+rVV10 gave the saddles' heights over their two ends within 0.008 eV of this program's on average (1.0% of their mean size), and 0.04 eV at worst."], "outcome": "The top is a saddle that was converged on DFT's forces, with a negative curvature along its mode. DFT relaxations from its two sides gave the structures before and after it. Those could stop at 0.05 eV/Å, so either may be a shelf and no true minimum.", "top_above_the_reactants_eV": {"covered": {"rev-vdW-DF2": 1.14, "r²SCAN+rVV10": 1.21, "optB88-vdW": 1.18, "RPBE": 1.57, "range": "0.43 eV, 34% of their mean size (0.07 eV without RPBE)"}, "clean": {"rev-vdW-DF2": 0.42, "r²SCAN+rVV10": 0.43, "optB88-vdW": 0.5, "RPBE": 0.47}}, "top_above_the_free_molecule_eV": {"covered": {"rev-vdW-DF2": 0.81, "r²SCAN+rVV10": 0.87, "optB88-vdW": 0.74, "RPBE": 1.83, "range": "1.09 eV, 103% of their mean size (0.13 eV without RPBE)", "signs": "agree"}, "clean": {"rev-vdW-DF2": 0.03, "r²SCAN+rVV10": 0.05, "optB88-vdW": 0.03, "RPBE": 0.68}}, "top_above_the_products_eV": {"covered": {"rev-vdW-DF2": 1.04, "r²SCAN+rVV10": 1.21, "optB88-vdW": 1.03, "RPBE": 0.76, "range": "0.45 eV, 45% of their mean size (0.18 eV without RPBE)"}, "clean": {"rev-vdW-DF2": 1.57, "r²SCAN+rVV10": 1.76, "optB88-vdW": 1.64, "RPBE": 1.64}}, "reaction_energy_eV": {"covered": {"rev-vdW-DF2": 0.1, "r²SCAN+rVV10": 0.0, "optB88-vdW": 0.15, "RPBE": 0.82, "range": "0.82 eV, 307% of their mean size (0.15 eV without RPBE)", "signs": "too near zero to tell"}, "clean": {"rev-vdW-DF2": -1.16, "r²SCAN+rVV10": -1.33, "optB88-vdW": -1.14, "RPBE": -1.17}}, "rise_of_the_top_from_the_clean_face_eV": {"rev-vdW-DF2": 0.79, "r²SCAN+rVV10": 0.82, "optB88-vdW": 0.7, "RPBE": 1.15, "range": "0.45 eV, 52% of their mean size (0.12 eV without RPBE)", "signs": "agree"}, "rates": {"about": "By transition-state theory, at kT/h over the highest in free energy of the top and the two sides, with no tunnelling, diffusion or count of equivalent paths. Where two fragments meet, a constant is per site, and is to be multiplied by both coverages. The adsorbate's atoms vibrate harmonically on a rigid slab, with imaginary modes and those under 50 cm⁻¹ raised to that, which understates the entropy of what is loosely bound. They leave out the layer's own vibrations and the entropy of its arrangements.", "°C": [200, 300, 400], "forward": {"rev-vdW-DF2_zero_point_change_to_the_top_eV": -0.09, "rev-vdW-DF2_prefactor_over_the_top_at_300_°C_per_s": "1.3e+11", "log10_rate_constant_per_s": {"rev-vdW-DF2": [-0.1, 1.9, 3.3], "r²SCAN+rVV10": [-0.8, 1.3, 2.7], "optB88-vdW": [-0.5, 1.5, 2.9], "RPBE": [-4.7, -1.9, 0.0], "range": [4.6, 3.8, 3.3], "range_without_RPBE": [0.7, 0.6, 0.6]}}, "backward": {"rev-vdW-DF2_zero_point_change_to_the_top_eV": -0.08, "rev-vdW-DF2_prefactor_over_the_top_at_300_°C_per_s": "8.1e+12", "log10_rate_constant_per_s": {"rev-vdW-DF2": [2.6, 4.4, 5.7], "r²SCAN+rVV10": [0.9, 3.0, 4.5], "optB88-vdW": [2.7, 4.5, 5.8], "RPBE": [5.7, 7.0, 7.9], "range": [4.8, 4.0, 3.4], "range_without_RPBE": [1.8, 1.5, 1.3]}}, "from_the_gas": {"about": "Of an ideal gas that is trapped at every collision, and then either leaves or takes this step, on 15 sites a nm². It assumes a free way to where the path begins, which may be a ready hole in the layer, so the real chance may be orders of magnitude lower.", "collisions_per_site_and_s_at_10_Pa": [10000.0, 9300.0, 8600.0], "log10_chance_per_collision_if_the_way_in_is_free": {"rev-vdW-DF2": [-12.4, -10.8, -9.7], "r²SCAN+rVV10": [-13.0, -11.4, -10.2], "optB88-vdW": [-11.6, -10.2, -9.2], "RPBE": [-23.2, -19.8, -17.3], "range": [11.6, 9.6, 8.1], "range_without_RPBE": [1.4, 1.2, 1.0]}}}, "in_rev-vdW-DF2": {"apart": {"Si2H6*": "it lies clear of the slab", "H*": "H to 1 Mo", "SiH3SiH2*": "Si to 1 Si"}, "along_the_path": {"before": {"eV_against_the_top_on_the_structures_mesh": -0.5, "parting_Si5–H8_Å": 1.51, "bonded": "no bond to the slab"}, "top": {"eV_against_the_top_on_the_structures_mesh": 0.0, "parting_Si5–H8_Å": 1.72, "bonded": "Si to 1 Si; H to 1 Si"}, "after": {"eV_against_the_top_on_the_structures_mesh": -0.28, "parting_Si5–H8_Å": 2.93, "bonded": "Si to 1 Si; H to 1 Si"}}, "at_the_top": {"bonds_to_the_slab_Å": {"Si5–Si(s)": [2.72], "H8–Si(s)": [1.69]}, "own_bonds_Å": {"Si1–H2": 1.5, "Si1–H3": 1.5, "Si1–H4": 1.49, "Si1–Si5": 2.37, "Si5–H6": 1.5, "Si5–H7": 1.56, "Si5–H8": 1.72}, "bader_charge_e": -0.28, "bader_charges_e": {"Si1": 1.94, "H2": -0.65, "H3": -0.64, "H4": -0.64, "Si5": 1.52, "H6": -0.61, "H7": -0.58, "H8": -0.62}, "work_function_eV": {"the_layer_alone": 4.54, "with_it": 4.58}, "wavenumbers_cm-1": "125i 59 75 138 164 196 338 382 412 454 533 648 687 760 826 899 910 914 1258 1605 2115 2138 2142 2189", "to_the_nearest_spectators_Å": ["H6–H(l) 2.18", "H7–H(l) 2.80", "Si1–H(l) 3.07"], "structure_Å": "Si1 0.00 0.00 4.11; H2 -0.59 0.97 5.09; H3 1.41 -0.31 4.51; H4 -0.80 -1.26 4.14; Si5 0.12 1.02 1.97; H6 1.17 2.07 2.13; H7 -1.26 1.68 1.68; H8 0.99 -0.37 1.46; Si(s) 0.59 1.69 -0.62; Si(s) 1.35 -0.82 -0.13; H(l) 3.21 2.81 1.86; H(l) -2.92 3.30 3.25; H(l) -3.03 0.47 4.09"}}, "notes": ["Some of the clean face's values are from a cell of another width.", "The two faces' tops are bound in unlike ways, so their difference includes a change of path.", "In RPBE the reactant lies above the free molecule at this structure, so barriers and rates from that state mean little there."], "run_times": ["a search for a fragment's layers with the learned potential PET-MAD (212 atoms): 7,600 s on 16 vCPUs (AMD EPYC).", "anneals by molecular dynamics, and relaxations with a learned potential, and not DFT (172 atoms): 122 s on one shared H100.", "relaxations with a learned potential, and not DFT (172 atoms): 3 s on one shared H100.", "rev-vdW-DF2 relaxation of a slab in our DFT code, 5 runs (172 atoms): 298 to 617 s each on 16 vCPUs (AMD EPYC).", "rev-vdW-DF2 single point on a slab in our DFT code, with a search for lower electronic states, 4 runs (172 to 180 atoms): 52 to 697 s each on 16 vCPUs (AMD EPYC, Intel Xeon).", "a search for a fragment's poses with the learned potential PET-MAD (120 atoms): 468 s on 16 vCPUs (Intel Xeon).", "a search for a step's saddles with the learned potential PET-MAD, 2 runs (120 to 180 atoms): 1,352 to 2,415 s each on 16 vCPUs (AMD EPYC, Intel Xeon).", "a search for a fragment's poses among spectators with the learned potential PET-MAD (180 atoms): 1,673 s on 16 vCPUs (Intel Xeon).", "rev-vdW-DF2 search for a saddle and its ends in our DFT code, with the learned potential PET-MAD choosing the steps (180 atoms): 1,828 s on 16 vCPUs (AMD EPYC).", "r²SCAN+rVV10 single point on a slab in our DFT code, with a search for lower electronic states, 2 runs (172 to 180 atoms): 218 to 315 s each on 16 vCPUs (Intel Xeon).", "optB88-vdW single point on a slab in our DFT code, with a search for lower electronic states, 2 runs (172 to 180 atoms): 53 to 80 s each on 16 vCPUs (AMD EPYC, Intel Xeon).", "RPBE single point on a slab in our DFT code, with a search for lower electronic states, 2 runs (172 to 180 atoms): 71 to 139 s each on 16 vCPUs (Intel Xeon).", "rev-vdW-DF2 force constants of an adsorbate by finite differences in our DFT code, 2 runs (180 atoms): 533 to 1,224 s each on 16 vCPUs (AMD EPYC, Intel Xeon)."]}